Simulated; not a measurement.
{"formula": "Y2NiGa3", "space_group": "P3m1", "property": "Bader charges", "method": {"name": "r²SCAN, with Bader's analysis of the density", "program": "our DFT code", "known_error": "In our tests on over 100 crystals, our DFT code's and VASP's mean charges of an element differed by 0.01 e in the median, and by about 0.3 e at most, in perchlorates, where our DFT code's match a calculation with all the electrons."}, "notes": ["Sites are numbered by element in the order of the structure's list, and are given only where an element's atoms differ by 0.05 e or more.", "A Bader charge is not an oxidation state: in a salt it's usually smaller, and in an alloy it also counts how the atoms share the space.", "Our own script averages the atoms' charges, and gives any maximum of the density on a bond between two like atoms of a non-metal or metalloid to those atoms.", "Electrons between the atoms, as in an electride, count as an atom's unless the density has a maximum there."], "caution": "The crystal's structure or ground state is in some doubt; see the notes after the results.", "structure": {"cell": {"a": 4.231, "c": 7.605}, "sites": [["Y", "1a", 0, 0, 0], ["Y", "1a", 0, 0, 0.4631], ["Ni", "1b", "1/3", "2/3", 0.2023], ["Ga", "1b", "1/3", "2/3", 0.7712], ["Ga", "1c", "2/3", "1/3", 0.2392], ["Ga", "1c", "2/3", "1/3", 0.6928]], "relaxed_in": "r²SCAN", "starting_structure": "a calculated one from the Materials Project"}, "values": {"mean_charges_e": {"Y": 1.65, "Ni": -1.01, "Ga": -0.77}, "charges_of_unlike_sites_e": {"Ga1": -0.77, "Ga2": -0.73, "Ga3": -0.8}, "mean_basin_volumes_Å3": {"Y": 15.9, "Ni": 19.6, "Ga": 22.1}}, "ground_state": {"method": "r²SCAN", "program": "our DFT code", "energy_above_hull_meV_per_atom": 44, "magnetic_order": "none"}, "notes_on_the_results": {"notes": ["The remaining notes are on the crystal's structure and ground state.", "The crystal lies 44 meV per atom above another structure of this formula, one built by analogy with a form of Lu₂CoGa₃, in space group P6_3/mmc."]}, "run_times": {"this_property": ["Our DFT code, r²SCAN single point with Bader charges (6 atoms, 972 k-points): 41 s on 4 vCPUs (Intel Xeon)."]}}